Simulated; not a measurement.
{"material": "amorphous Sr₀.₆Ca₀.₄O₁ on GaN", "family": "amorphous insulators on GaN and silicon carbide", "design": {"channel": "GaN", "host": "Sr", "guest": "Ca", "share": 0.4, "nitrogen": 0}, "what": "band alignment of amorphous Sr₀.₆Ca₀.₄O₁ on GaN(0001)", "method": "The line-up is the mean of 6 stacks in r²SCAN, and the insulator's edges are the median of 5 vibrating cells in dielectric-dependent PBE0. All were quenched with the learned potential PET-MAD. The channel's edges are HSE06's, with spin–orbit coupling. The code is our DFT code, but for the channel's lattice and spin–orbit shift and the permittivity, which are VASP's. The interfaces are abrupt, with no interlayer. A stack has a gap if r²SCAN gives it over 0.3 eV at its one k-point. The others are averaged in, and the barriers are unsound if they are the majority. VASP is version 6.6.1, in our patched build r9 for the channel, and our patched build r10 for the permittivity. Stacks and cells of the glass are tested by their structures, with limits of our own, and those that fail are left out of the means. A stack fails if no chain of bonds leads through its insulator, if it holds a molecule of N₂, or if it partly crystallised. A cell of the glass fails for either of the last two reasons, and also counts as partly crystallised if neighbouring cations' bond-order vectors q₆ overlap by over 0.5 on average. One with a bond between two anions is also run in r²SCAN on 2×2×2 k-points, and fails unless it has a gap of at least 0.5 eV there. Any that fail several tests are counted under only one. The method's own check against measurements was made without these tests. PET-MAD gives forces in two ways, as the gradient of its energy and by a quicker direct prediction, which needn't agree with it. The glass alone was quenched with the gradient. The stacks, and the glasses in the method's own check against measurements, were quenched with the direct forces. On average, the middles of the stacks' films are 84% as dense as the glass. The optical permittivity is from r²SCAN in VASP.", "check_against_measurements": {"summary": "Barriers for holes were compared with 18 photoemission values from three groups, mostly of simple oxides on GaN. A change of insulator within one group's values was 0.63 eV off, against 1.03 eV for predicting no change, but among the metal oxides alone it was hardly better than predicting no change. Barriers for electrons failed the same check (1.6 eV off, no better than no change), and oxynitrides, the interface's own dipole and the other properties are unchecked.", "properties": {"barrier for holes": {"bar": "missed, with an error in a change of 0.63 eV, where 0.5 was allowed and predicting no change gives 1.03", "least_change_taken_as_resolved": "0.65 eV"}}, "failed": {"barrier for electrons": "an error in a change of 1.63 eV, against a bar of 0.50 and 1.60 for predicting no change"}}, "known_limit": "Against 12 measured cases on GaN and SiC, ten of this method's conduction edges were within about 0.8 eV, as often high as low. MgO's was about 3 eV too low, and that of an oxide of Al and Ti 1.5 eV too high. So a change in the barrier for electrons between insulators was no better than predicting none.", "caveats": ["By our own rule, a cell is partly crystallised if its cations' strongest Bragg peak is over half a perfect crystal's. Glassy ones have 0.15 to 0.4 of it, and some lie between.", "The hybrid's gaps of these glasses can miss those of real films by about 2 eV either way. Silica's is 9.9 eV against a measured 8.9 (Afanas'ev and Stesmans, 2000), and MgO's barriers on GaN are 2.3 eV for holes and 0.1 for electrons, against a measured 1.2 and 2.8 (Supardan and colleagues, 2019)."], "percent_of_stacks_with_a_gap": 100.0, "channel_gap_ev": 3.154, "values": {"electron_barrier_ev": 1.374, "hole_barrier_ev": -0.001, "insulator_gap_ev": 4.527, "density_g_cm3": 3.808, "optical_permittivity": 3.336}, "standard_errors_of_sampling": {"electron_barrier_ev": 0.138, "hole_barrier_ev": 0.13, "insulator_gap_ev": 0.064, "density_g_cm3": 0.028, "optical_permittivity": 0.017}, "tests_of_the_structures": {"stacks": {"calculated": 10, "passed": 6, "partly_crystallised": 4}, "cells_of_the_glass": {"calculated": 6, "passed": 5, "partly_crystallised": 1}}, "definitions": "The barrier for holes is the channel's valence edge less the insulator's, and that for electrons is the insulator's conduction edge less the channel's. By our own rule, the glass's valence edge passes over one filled level for every 20 anions, which in oxides usually puts it 0.2 to 0.7 eV under the highest, and with nitrogen can put it further. Its conduction edge passes over up to as many empty levels that are spread over fewer than ten atoms.", "run_times": ["r²SCAN and HSE06 on the channel's crystal in our DFT code (4 atoms): 11 s on 16 vCPUs (Intel Xeon).", "melt and quench of the insulator on the channel with PET-MAD, 10 runs (287 atoms): 1,364 to 3,311 s each on 16 vCPUs (AMD EPYC).", "r²SCAN relaxation of the stack in our DFT code, 10 runs (377 atoms): 478 to 1,811 s each on 16 vCPUs (AMD EPYC, Intel Xeon).", "melt, quench and vibrations of the glass with PET-MAD, on its energy's gradient, 6 runs (104 atoms): 2,896 to 4,049 s each on 4 vCPUs (AMD EPYC).", "r²SCAN relaxation of the glass in our DFT code, 6 runs (104 atoms): 181 to 706 s each on 16 vCPUs (AMD EPYC).", "levels of the glass in our DFT code, once with HSE06 and twice with dielectric-dependent PBE0, 6 runs (104 atoms): 268 to 475 s each on 16 vCPUs (AMD EPYC, Intel Xeon)."]}